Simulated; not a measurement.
{"formula": "Tl2TaF7", "space_group": "C2/c", "property": "electric field gradients and quadrupole couplings", "method": {"name": "r²SCAN", "program": "dft", "known_error": "In our tests on 74 crystals, 83 quadrupole couplings of various elements lay typically 10% from the measured ones, and within 25% four times in five, though small ones can be far off."}, "notes": ["The gradients are for atoms at rest. Vzz is the tensor's principal value of largest size. A coupling is the size of eQVzz/h, for the isotope's tabulated quadrupole moment Q (Stone, IAEA, INDC(NDS)-0833, 2021). A site's number counts its element's sites in the structure's order.", "Spin–orbit coupling is left out, which can move the gradients at and beside Tl and Ta. In our tests it moved some heavy elements' by next to nothing, and Bi's in Bi₂Se₃ by over half.", "We haven't compared a gradient at Tl with measurement, so the known error doesn't cover it.", "The remaining notes are on the crystal's structure and ground state.", "The gap of a halide in r²SCAN is typically 25 to 35% too narrow, by our tests.", "With spin–orbit coupling a gap in r²SCAN is usually too narrow, so it needn't be nearer the real one than the gap without."], "caution": "Some of these results are doubtful; see the notes after them.", "values": {"sites": {"Tl": {"Vzz_1e21_V_per_m2": -5.64, "asymmetry": 0.94}, "Ta": {"Vzz_1e21_V_per_m2": -18.7, "asymmetry": 0.63, "Vzz_axis": "at 49° to its shortest bond (to F)", "isotope": "181Ta", "quadrupole_coupling_size_MHz": 1430, "highest_NQR_line_MHz": 294}, "F1": {"Vzz_1e21_V_per_m2": 8.57, "asymmetry": 0.21}, "F2": {"Vzz_1e21_V_per_m2": 7.56, "asymmetry": 0.45}, "F3": {"Vzz_1e21_V_per_m2": 8.5, "asymmetry": 0.35}, "F4": {"Vzz_1e21_V_per_m2": 7.75, "asymmetry": 0.36}}}, "structure": {"cell": {"a": 14.087, "b": 6.923, "c": 9.324, "beta": 131.62}, "sites": [["Tl", "8f", 0.1711, 0.0411, 0.2513], ["Ta", "4e", 0, 0.5714, 0.25], ["F", "4e", 0, 0.8636, 0.25], ["F", "8f", 0.0781, 0.367, 0.0115], ["F", "8f", 0.1085, 0.3429, 0.3923], ["F", "8f", 0.1563, 0.3645, 0.8054]], "relaxed_in": "r²SCAN", "starting_structure": "a calculated one from the Alexandria database"}, "ground_state": {"method": "r²SCAN", "program": "dft", "energy_above_hull_meV_per_atom": 10, "magnetic_order": "none"}, "notes_on_the_results": {"notes": ["By Löwdin's projections, Ta's d orbitals hold 2.50 electrons, and dxy + dx²−y² − (dxz + dyz)/2 − dz² is −0.04, with z along the axis of Vzz. These counts move charge from anions to cations, so they compare only between sites with like neighbours, and to about 0.03 electron. A positive imbalance makes Vzz more positive, but uneven p orbitals, which aren't counted, often outweigh it.", "Where the asymmetry is near 1, Vzz's sign and axis say little.", "The remaining notes are on the crystal's structure and ground state.", "The crystal lies 10 meV per atom above another structure of this formula, one built by analogy with a form of K₂TaF₇, in space group P2_1/c."]}, "run_times": {"this_property": ["r²SCAN single point with electric field gradients (20 atoms, 135 k-points): 6 s on 16 vCPUs (AMD EPYC).", "r²SCAN single point (20 atoms, 135 k-points): 20 s on 16 vCPUs (Intel Xeon).", "Together these used 6.9 vCPU-minutes."]}}